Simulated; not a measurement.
{"formula": "Fe5O7F3", "space_group": "Pmn2_1", "property": "effective masses", "method": {"name": "r²SCAN+U without spin–orbit coupling or phonons, as the bare bands' conductivity masses, averaged over each edge's carriers at 300 K", "program": "The DFT code and BoltzTraP2 26.3.1"}, "notes": ["A carrier's mass is the harmonic mean over directions.", "The distance to the next band is the least at one k-point, among the states within 0.1 eV of the edge.", "The moments are held in their order, which a real crystal may have lost at 300 K. Another order, even of nearly the same energy, can halve or double a heavy mass.", "Values are capped at 50 mₑ. A heavier mass is only rough, and the interpolation's noise can make it far too light.", "These masses can depend strongly on the U, and with the same U two codes differed by a quarter in one of our tests. Real carriers in such a crystal may hop as small polarons, which are left out.", "Coordinates of k are in the reciprocal axes of the conventional cell.", "The remaining notes are on the crystal's structure and ground state.", "In our tests on oxides, the gap in r²SCAN with a U missed measured ones by 0.5 eV on average, and was about as often too wide as too narrow.", "r²SCAN+U can choose the wrong magnetic order, or give one to a crystal that really has none."], "caution": "Some of these results are doubtful; see the notes after them.", "structure": {"cell": {"a": 14.863, "b": 4.623, "c": 4.625}, "sites": [["Fe", "2a", 0, 0.2195, 0], ["Fe", "4b", 0.1007, 0.7525, 0.4654], ["Fe", "4b", 0.1933, 0.2119, 0.9978], ["O", "2a", 0, 0.9212, 0.2936], ["O", "4b", 0.0954, 0.0429, 0.7945], ["O", "4b", 0.0977, 0.4225, 0.1805], ["O", "4b", 0.204, 0.9337, 0.3042], ["F", "2a", 0, 0.539, 0.6844], ["F", "4b", 0.2012, 0.5483, 0.6946]], "relaxed_in": "r²SCAN+U (U = 2.5 eV on Fe)", "starting_structure": "a calculated one from the Materials Project"}, "values": {"electron_mass_mₑ": 3.9, "electron_masses_by_direction_mₑ": {"along c": 2.3, "along b": 3.1, "along a": "over 50"}, "electron_density_of_states_mass_mₑ": 4.3, "effective_density_of_conduction_states_at_300_K_per_cm3": 2.2e+20, "conduction_bottom_at": "zone-boundary point k = (0.5, 0, 0)", "distance_to_the_next_conduction_band_of_its_spin_eV": 0.29, "hole_mass_mₑ": 2.6, "hole_masses_by_direction_mₑ": {"along c": 1.9, "along b": 1.9, "along a": 12}, "hole_density_of_states_mass_mₑ": 3.6, "effective_density_of_valence_states_at_300_K_per_cm3": 1.7e+20, "valence_top_at": "zone-boundary point k = (0.5, 0.5, 0)", "distance_to_the_next_valence_band_of_its_spin_eV": 0.06}, "ground_state": {"method": "r²SCAN+U", "program": "dft", "energy_above_hull_meV_per_atom": 101, "magnetic_order": "antiferromagnetic"}, "notes_on_the_results": {"notes": ["Electrons, whose edge lies at the zone-boundary point k = (0.5, 0, 0): 2.28 mₑ along c, 3.12 along b and 770 along a, with a harmonic mean of 3.94. Their density-of-states mass, with all bands and valleys, is 4.30 mₑ. At the edge's own wavevector, the next band of its spin lies 0.39 eV higher. Among the states within 0.1 eV of the edge, that vertical distance falls to about 0.29 eV.", "The gap of these bands, 0.40 eV, is well under HSE06's, 1.32, but HSE06 can overstate the gaps of such compounds, so either may be the nearer.", "The real crystal may be a metal, without these band edges.", "The remaining notes are on the crystal's structure and ground state.", "In its magnetic order, a distortion strains the crystal by up to 0.6% and shifts atoms by up to 0.05 Å, which is averaged out in the structure that is given."], "on_the_method": {"known_error": "We have no test on magnets or on bands as narrow as its electrons', whose masses depend strongly on the functional and the U, and whose real carriers often hop as small polarons."}}, "run_times": {"this_property": ["r²SCAN+U single point with band energies, 5 runs (30 atoms, 112 k-points, spin-polarised): from 1.7 min (bands at 86 k-points) to 3.7 min (bands at 268 k-points) on 16 vCPUs (AMD EPYC), summing to 15 min.", "BoltzTraP2, band interpolation and Boltzmann transport (30 atoms, 12 bands, 621 irreducible k-points): 12 s on 4 vCPUs (AMD EPYC).", "Together these used 4.0 vCPU-hours."]}}